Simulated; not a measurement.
{"formula": "CdAl3(BO3)4", "space_group": "R32", "property": "orbital make-up of the electronic states", "method": {"name": "r²SCAN, with Löwdin's projections of the states", "program": "our DFT code", "known_error": "In our tests on 61 crystals, our DFT code and VASP agreed within 0.05 eV on a centre and 1 point on a share nine times in ten, but another choice of orbitals often changes a share by 10 to 60% of itself, and typically moves a centre by 0.1 eV, or by 0.3 for an early metal's d and 0.7 for a metal's p."}, "notes": ["Our DFT code projects the states on free atoms' orbitals, made orthogonal by Löwdin's method, and our own script averages over energy, so counts and shares are approximate.", "A shell's centre is the mean energy of the middle 80% of its filled states, over all its element's atoms, and its marks are the means around their 10% and 90% points. Its count includes its share of the bonds, so a formally empty shell has one too.", "What a shell has below the lowest energy that is counted, as in the 2s bands of N, O and F, is left out, so its count can be short.", "In our tests against measurement (in arXiv:1505.05245 and arXiv:2007.11150), r²SCAN put the d states of Zn and Cd 1.6 to 3.2 eV too high.", "Energies are from the Fermi level, and states are counted down to −12 eV, or −17 for Cd 4d. A shell may have gaps between its marks, so its centre is a mean and needn't be a level. Weight in a distant band can pull a mark far out, and the centre too.", "Densities of states are of both spins, and are converged to about 5%, except beside narrow peaks and in dips. Those at the Fermi level are averaged over about 0.1 eV, so beside a steep edge they take in its tail.", "The rest of the states lies in shells that aren't named, such as most elements' outer s, or in no orbital, as between the atoms. Most metals' empty p shells aren't projected on, so their neighbours' counts and shares take in part of that weight.", "The remaining notes are on the crystal's structure and ground state.", "Without a U, r²SCAN can turn an insulating oxide or halide with moments into a metal.", "r²SCAN can give a metal moments that are too large, or that the real one lacks, and can choose the wrong order."], "caution": "The crystal's structure or ground state is in some doubt; see the notes after the results.", "values": {"filled_shells": {"Cd 4d": {"electrons_per_atom": 9.9, "centre_eV": -6.25, "lower_mark_eV": -6.8, "upper_mark_eV": -4.5}, "Al 3p": {"electrons_per_atom": 0.7, "centre_eV": -4.63, "lower_mark_eV": -7.2, "upper_mark_eV": -1.9}, "B 2p": {"electrons_per_atom": 1.0, "centre_eV": -4.75, "lower_mark_eV": -6.8, "upper_mark_eV": -2.3}, "O 2p": {"electrons_per_atom": 5.0, "centre_eV": -3.02, "lower_mark_eV": -6.6, "upper_mark_eV": -0.6}}, "states_at_the_fermi_level_per_eV_per_atom": 0.13, "mean_states_per_eV_per_atom_in_ranges_from_the_fermi_level": {"−1.5 to 0 eV": 0.68, "−0.3 to 0 eV": 0.34, "0 to 0.3 eV": 0.17, "0 to 1.5 eV": 0.034}, "shares_at_the_fermi_level_percent": {"O 2p": 96, "Cd 4d": 1, "B 2p": 1, "the rest": 2}, "states_at_the_fermi_level_per_eV_per_atom_of_its_element": {"Cd 4d": 0.038, "Al 3p": 0.003, "B 2p": 0.005, "O 2p": 0.2}}, "structure": {"cell": {"a": 9.276, "c": 7.245}, "sites": [["Cd", "3a", 0, 0, 0], ["Al", "9d", 0.5579, 0, 0], ["B", "3b", 0, 0, 0.5], ["B", "9e", 0.4433, 0, 0.5], ["O", "9e", 0.5914, 0, 0.5], ["O", "9e", 0.8519, 0, 0.5], ["O", "18f", 0.0348, 0.2208, 0.189]], "relaxed_in": "r²SCAN", "starting_structure": "a calculated one from the Alexandria database"}, "ground_state": {"method": "r²SCAN", "program": "our DFT code", "energy_above_hull_meV_per_atom": 34, "magnetic_order": "ferromagnetic", "kind_of_order_is_decided_in_this_method": false}, "notes_on_the_results": {"notes": ["Within 1.5 eV of the Fermi level the density of states, per eV and atom and averaged over about 0.1 eV, is highest (0.92) at −0.95 eV. It stays above half of that from −2.38 to −0.23 eV, which reaches beyond those 1.5 eV. Within 1.5 eV of the Fermi level it is lowest (0.000) at the upper end of that range.", "The remaining notes are on the crystal's structure and ground state.", "The magnetic order is undecided, since a rougher run with opposed spins, which are slight within the atomic spheres, ended near or below parallel spins and wasn't followed up.", "The ground state's Fermi level lies about 0.2 eV below a gap of about 4.8 eV, with 1 hole between them for every 20 atoms. A functional without exact exchange, or a high symmetry, can spread out a carrier that the real crystal traps."]}, "run_times": {"this_property": ["Our DFT code, r²SCAN single point with density of states (20 atoms, 7×7×7 k-mesh, 12×12×12 k-mesh for the density of states, spin-polarised): 98 s on 16 vCPUs (Intel Xeon)."]}}